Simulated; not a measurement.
{"formula": "Ba2TiS4", "space_group": "P2_1/m", "property": "surface energy and band edges", "of": {"face": "(0 0 1)", "termination": "Ba, with S at 0.53 Å beneath it as cut"}, "method": {"name": "r²SCAN+rVV10 on a slab, with HSE06 for the band edges that are marked so", "program": "dft", "known_error": "In our tests on ten faces, ionisation energies were on average 0.4 eV off in HSE06 and 0.8 in r²SCAN, and up to 1.1 and 1.7 too low (MgO), and seven faces' affinities 0.3 and 0.4 eV off on average, and up to 0.9 and 1.2; the surface energy is untested."}, "notes": ["The band edges are the crystal's own, and leave out the face's states in the gap.", "The cut breaks 13.0 Ba–S (3.17 to 3.27 Å) bonds per nm², for the two new faces together.", "The slab is bare and stoichiometric. A learned potential (PET-OMat) chose its cut and starting positions, from which r²SCAN+rVV10 relaxed it, with its middle held. A reconstruction may have been missed.", "The remaining notes are on the crystal's structure and ground state.", "The gap in r²SCAN+rVV10 is typically 20 to 30% too narrow, by our tests."], "values": {"surface_energy_J_per_m2": 0.55, "ionisation_energy_eV": 4.64, "electron_affinity_eV": 2.0, "ionisation_energy_hse06_eV": 4.96, "electron_affinity_hse06_eV": 1.66, "gap_at_face_eV": 2.49, "filled_surface_states_above_valence_top_eV": 0.14, "tensile_surface_stress_averaged_over_directions_N_per_m": 0.3, "outer_atoms_move_out_from_slab_middle_A": {"Ba": -0.34}}, "structure": {"cell": {"a": 6.809, "b": 6.763, "c": 8.972, "beta": 109.54}, "sites": [["Ba", "2e", 0.2054, 0.25, 0.0388], ["Ba", "2e", 0.299, 0.25, 0.5794], ["Ti", "2e", 0.791, 0.25, 0.2116], ["S", "2e", 0.5777, 0.25, 0.3582], ["S", "2e", 0.63, 0.25, 0.9462], ["S", "4f", -0.0097, 0.0059, 0.7241]], "relaxed_in": "r²SCAN+rVV10", "starting_structure": "a calculated one from the Alexandria database", "slab": {"atoms": 42, "thickness_A": 25.4, "surface_cell": {"a": 6.76, "b": 6.81, "gamma": 90.0}}}, "ground_state": {"method": "r²SCAN+rVV10", "program": "dft", "energy_above_hull_meV_per_atom": 0, "magnetic_order": "none"}, "run_times": {"this_property": ["The learned potential PET-OMat, first guess at the structure, which DFT may not use (14 atoms): 11 s on 4 vCPUs (AMD EPYC).", "The learned potential PET-OMat, screening and relaxations of candidate slabs, 3 runs (at most 128 atoms): from 32 s (1 face) to 14 min (14 faces) on 16 vCPUs (AMD EPYC), summing to 15 min.", "r²SCAN+rVV10 relaxation in a fixed cell, 6 runs (cell with vacuum): from 11 s (28 atoms, 9 k-points, 6 steps) to 40 s (42 atoms, 6 k-points, 6 steps) on 16 vCPUs, summing to 2.9 min.", "r²SCAN+rVV10 single point, 7 runs (cell with vacuum): from 5 s (28 atoms, 9 k-points) to 28 s (42 atoms, 9 k-points) on 16 vCPUs, summing to 2.0 min.", "r²SCAN+rVV10 single point, 5 runs: from 8 s (14 atoms, 3×3×3 k-mesh) to 23 s (28 atoms, 4 k-points, cell with vacuum) on 4 vCPUs (Intel Xeon), summing to 73 s.", "r²SCAN+rVV10 single point with band energies, 3 runs (42 atoms, 9 k-points, cell with vacuum): from 26 s (bands at 20 k-points) to 59 s (bands at 16 k-points) on 16 vCPUs, summing to 2.2 min.", "r²SCAN+rVV10 single point with band energies, 2 runs (14 atoms, bands at 1 k-point): 18 s (3×3×3 k-mesh) and 19 s (24 k-points) on 4 vCPUs (Intel Xeon).", "HSE06 single point with band energies (14 atoms, 24 k-points, bands at 3 k-points): 29 s on 16 vCPUs (Intel Xeon).", "HSE06 single point, 3 runs (28 atoms, 4 k-points, cell with vacuum): 32 to 58 s each on 16 vCPUs (Intel Xeon), summing to 2.5 min.", "Together these used 6.9 vCPU-hours.", "These runs were for 3 cuts of its faces together."]}}